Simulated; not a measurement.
{"formula": "Cs2Mg5Sn3", "space_group": "I4/mmm", "property": "optical response and colour of a metal", "method": {"name": "r²SCAN", "program": "dft", "known_error": "In our tests on 21 metals, its reflectance near 633 nm missed the measured one by 4 percentage points in the median, but by 19 to 28 in copper, TiN and AuAl₂, and in an earlier test by 38 in VN."}, "notes": ["The spectrum is that of independent particles, without local fields or spin–orbit coupling. The free electrons' damping isn't calculated, but taken as 0.1 eV. The transitions between bands are smeared by 0.1 eV, and their lifetimes, which would smooth peaks and dips, are left out.", "A reflectance is a flat surface's at normal incidence, and the colour is that of its mirror reflection in daylight. They and ε are means over polarisations. The film is free-standing and has that mean ε, and the sunlight is AM1.5G. The sphere is far smaller than the wavelength, and a value for a range is a mean over photon energy. The dip is the lowest clear local minimum from 390 to 750 nm, and its place is only rough.", "The lowest plasmon is taken as the first energy at which ε₁ rises through zero with an ε₂ under 2, or under 5 if that zero is sharp. The strongest peak of energy loss can lie far higher. Over 8 eV ε₁ often grazes zero, so the plasmon can be many eV wide, and another zero could have counted. Its energy hasn't been tested against measurement."], "structure": {"cell": {"a": 5.066, "c": 24.611}, "sites": [["Cs", "4e", 0, 0, 0.3018], ["Mg", "2a", 0, 0, 0], ["Mg", "8g", 0, 0.5, 0.0734], ["Sn", "2b", 0, 0, 0.5], ["Sn", "4e", 0, 0, 0.1296]], "relaxed_in": "r²SCAN", "starting_structure": "a calculated one, made by putting other elements into a structure from the Materials Project or the Crystallography Open Database and relaxing it with the learned potential PET-OMat"}, "values": {"unscreened_plasma_energy_of_free_electrons_eV": 1.56, "least_unscreened_plasma_energy_over_polarisations_eV": 0.58, "polarisation_of_plasmon_and_onset": "across c", "lowest_plasmon_eV": 9.26, "interband_onset_eV": null, "reflectance_percent": {"450 nm": 53, "550 nm": 56, "633 nm": 53, "650 nm": 52}, "permittivity_at_633_nm": {"ε1": 16, "ε2": 23}, "dip_in_reflectance": {"wavelength_nm": 440, "reflectance_percent": 53}, "interband_ε2": {"0.5 eV": 3.9, "0.75 eV": 3.8, "1 eV": 6.6, "1.25 eV": 7.9, "1.5 eV": 9.3, "2 eV": 23, "3 eV": 24, "5 eV": 1.9}, "colour_CIELAB": {"L*": 80, "a*": -4, "b*": 0, "C*": 4}, "sunlight_absorbed_by_an_opaque_piece_percent": 51, "daylight_through_a_10_nm_film_percent": 16, "width_of_hyperbolic_range_eV": 0.15, "absorption_of_a_small_sphere_in_water_um2_per_um3": {"400 to 700 nm": 9.2, "700 to 1350 nm": 2.0}, "mean_interband_ε2_from_800_to_2500_nm": 6.2}, "ground_state": {"method": "r²SCAN", "program": "dft", "energy_above_hull_meV_per_atom": 0, "magnetic_order": "none"}, "notes_on_the_results": {"notes": ["The free electrons' plasma energy is 1.56 eV (1.9 across c and 0.6 along c). The plasmon is given for light polarised across c, where the crystal conducts best. That polarisation's ε₁ first rises through zero at 0.55 eV, but with an ε₂ of 5.9 that is too damped to count as a plasmon. The lowest zero that is sharp, or has little loss, is the plasmon at 9.26 eV.", "Up to 8 eV, the mean ε₂ of the transitions between bands has local peaks of 32 at 2.4 eV and 24 at 3.0 eV. For light polarised across c, the ε₂ of the transitions between bands is already over 1 at 0.3 eV, the lowest energy that is looked at, so no onset is given. A clear window, in which it stays under 1 just above the plasmon, is looked for only where the plasmon lies under 5 eV.", "At 633 nm, by axis, ε is 11 + 30i across c and 25 + 7.4i along c. Depending on the polarisation, it reflects 56% across c and 46% along c, a contrast of 11 points by the unrounded values.", "Between 0.5 and 5 eV, a small sphere of it in water absorbs with its most prominent peak at 0.53 eV, where its cross-section for each volume is 5.5 μm² per μm³ and ε is −1.7 + 6.5i for the polarisation that absorbs most. By 5 eV that cross-section has risen further, to 269. The sphere's plasmon needs ε₁ near −3.5 and a small ε₂.", "From 0.3 eV, the lowest energy that is looked at, to 0.45 eV the crystal is hyperbolic: ε₁ is negative for one polarisation and positive for another, and in both larger in size than ε₂. The loss matters least at 0.36 eV, where ε is −26 + 22i across c and 11 + 2.9i along c. Its upper end is set by the negative ε₁, and just beyond it ε is −9.6 + 10i across c."]}, "run_times": {"this_property": ["r²SCAN single point with independent-particle optics (10 atoms, 243 k-points, 141 bands, k·p interpolation between the k-points): 53 s on 4 vCPUs (Intel Xeon)."]}}